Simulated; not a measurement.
{"formula": "YScAg2Sn2", "space_group": "P3m1", "property": "surface energy and work function", "of": {"face": "(0 0 0 1)", "terminations": ["Y, with Sn at 1.65 Å beneath it as cut", "Ag, with Sn at 0.70 Å and Sc at 2.26 Å beneath it as cut"]}, "method": {"name": "r²SCAN on a slab", "program": "dft", "known_error": "In our r²SCAN tests, work functions were 0.2 eV too low on average and up to 0.7 (37 faces of 16 crystals), and five elements' mean surface energies within 21% of measurement; compounds' are untested."}, "notes": ["The surface stress is rough: in our test on one face of a metal, it went from 0.8 to 1.9 N/m with the mesh and the thickness.", "The cut breaks 16.1 Y–Ag (3.02 Å), 16.1 Y–Sn (3.40 Å), 5.4 Ag–Sn (3.04 Å) and 5.4 Y–Sc (3.65 Å) bonds per nm², for the two new faces together.", "The slab's two sides differ, so its energy and stress are their means, and any pair of numbers is in the order of the terminations.", "The slab is bare and stoichiometric. A learned potential (PET-OMat) chose its cut and starting positions, from which r²SCAN relaxed it, with its middle held. A reconstruction may have been missed, and no other thickness was tried.", "The values leave out spin–orbit coupling."], "values": {"mean_surface_energy_J_per_m2": 1.36, "work_function_eV": [3.09, 4.92], "mean_tensile_surface_stress_averaged_over_directions_N_per_m": 0.4, "outer_atoms_move_out_from_slab_middle_A": [{"Y": -0.19}, {"Ag": -0.56}]}, "structure": {"cell": {"a": 4.644, "c": 7.275}, "sites": [["Y", "1a", 0, 0, 0], ["Sc", "1a", 0, 0, 0.4987], ["Ag", "1b", "1/3", "2/3", 0.3241], ["Ag", "1c", "2/3", "1/3", 0.8088], ["Sn", "1b", "1/3", "2/3", 0.7123], ["Sn", "1c", "2/3", "1/3", 0.2271]], "relaxed_in": "r²SCAN", "starting_structure": "a calculated one from the Open Quantum Materials Database", "slab": {"atoms": 12, "thickness_A": 14.5, "surface_cell": {"a": 4.64, "b": 4.64, "gamma": 120.0}}}, "ground_state": {"method": "r²SCAN", "program": "dft", "energy_above_hull_meV_per_atom": 4, "magnetic_order": "none"}, "notes_on_the_results": {"notes": ["Another cut of this face gives 1.33 J/m², as the mean of its two sides."]}, "run_times": {"this_property": ["The learned potential PET-OMat, first guess at the structure, which DFT may not use (6 atoms): 8 s on 4 vCPUs (Intel Xeon).", "The learned potential PET-OMat, screening and relaxations of candidate slabs, 3 runs (at most 112 atoms): from 37 s (1 face) to 2.9 min (12 faces) on 16 vCPUs (AMD EPYC), summing to 4.7 min.", "r²SCAN relaxation in a fixed cell, 6 runs (cell with vacuum): from 14 s (12 atoms, 64 k-points, 5 steps) to 6.5 min (60 atoms, 16 k-points, 7 steps) on 16 vCPUs, summing to 12 min.", "r²SCAN single point, 7 runs: from 36 s (24 atoms, 96 k-points, cell with vacuum) to 2.4 min (24 atoms, 84 k-points, cell with vacuum) on 16 vCPUs, summing to 9.2 min.", "r²SCAN single point, 4 runs: from 21 s (6 atoms, 1,296 k-points) to 1.7 min (6 atoms, 1,632 k-points) on 4 vCPUs (AMD EPYC), summing to 4.2 min.", "Together these used 7.2 vCPU-hours.", "These runs were for 6 cuts of its faces together."]}}